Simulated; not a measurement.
{"formula": "Ho2CrS4", "space_group": "Pca2_1", "property": "refractive index and optical absorption", "method": {"name": "r²SCAN by independent particles, moved to HSE06's gap, without excitons, local fields, phonons or spin–orbit coupling", "program": "our DFT code", "known_error": "We have no test on magnets or with 4f electrons held in the core, and in our tests on 54 other crystals with direct gaps over 1.2 eV, it missed the refractive index measured below the gap by 3% on average."}, "notes": ["HSE06 can open a false gap in a magnetic chalcogenide, pnictide or intermetallic compound of V, Cr, Fe, Co or Ni that is really a metal, or make a real gap far too wide: in one of our tests three times the measured one.", "The onsets share the error of HSE06's gap. In our tests on 44 magnetic insulators of 3d metals, HSE06 missed the measured gap, mostly an edge of absorption, by 0.7 eV on average, and was usually too wide.", "The remaining notes are on the crystal's structure and ground state.", "Ho is calculated as trivalent, with its 4f electrons held in the core, so their moment and levels are left out. Its PAW file is pslibrary's, regenerated with an added f projector that was set by agreement with VASP.", "r²SCAN can choose the wrong magnetic order, or give one to a crystal that really has none.", "r²SCAN puts the magnetic metals Cr, Fe and Co too low in energy beside many of their compounds, so this crystal's energy above the hull may be too high."], "caution": "Some of these results are doubtful; see the notes after them.", "values": {"refractive_index_at_long_wavelengths": 2.77, "electronic_permittivity": 7.65, "refractive_index_at_589_nm": 2.83, "refractive_index_at_589_nm_by_polarisation": {"along a": 3.64, "along b": 2.09, "along c": 2.72}, "birefringence_at_long_wavelengths": 0.341, "birefringence_at_589_nm": 1.551, "abbe_number": null, "onset_of_direct_absorption_at_1_per_μm_eV": 1.53, "onset_above_band_gap_eV": 0.3, "onset_of_direct_absorption_at_10_per_μm_eV": 1.82, "direct_absorption_at_589_nm_per_μm": 22, "efficiency_of_an_ideal_solar_cell_0.5_μm_thick_by_direct_absorption_percent": 25.7}, "structure": {"cell": {"a": 12.547, "b": 7.486, "c": 12.506}, "sites": [["Ho", "4a", 0.1078, 0.1127, 0], ["Ho", "4a", 0.1283, 0.6142, 0.3607], ["Ho", "4a", 0.1352, 0.3641, 0.6925], ["Ho", "4a", 0.1345, 0.8642, 0.6958], ["Cr", "4a", 0.1104, 0.614, 0.9927], ["Cr", "4a", 0.1271, 0.116, 0.3638], ["S", "4a", 0.0084, 0.1158, 0.8079], ["S", "4a", 0.028, 0.6142, 0.5551], ["S", "4a", 0.0274, 0.6168, 0.8172], ["S", "4a", 0.0519, 0.1162, 0.5472], ["S", "4a", 0.2091, 0.1129, 0.188], ["S", "4a", 0.2112, 0.6149, 0.1631], ["S", "4a", 0.2251, 0.853, 0.9149], ["S", "4a", 0.2393, 0.3496, 0.908]], "relaxed_in": "r²SCAN", "starting_structure": "a calculated one from the Materials Project"}, "ground_state": {"method": "r²SCAN", "program": "our DFT code", "energy_above_hull_meV_per_atom": 24, "magnetic_order_without_4f_moments": "antiferromagnetic"}, "notes_on_the_results": {"notes": ["Every transition is moved up by 0.91 eV, which makes the least direct gap 1.22 eV, as in HSE06. That is also its band gap.", "The transition across r²SCAN's least direct gap, at Γ, is weak: its Kane energy 2|p|²/m is 0.01 eV, as a mean over polarisations (0.00 along a, 0.04 along b and 0.00 along c). The first transition at that point whose mean Kane energy is 1 eV or more lies 2.41 eV higher.", "Direct absorption that is under 1 per μm, but can still matter in a thick piece, begins at the least direct gap of 1.22 eV.", "Some polarisation reaches 1 per μm at 1.50 eV, and at 1.77 eV all of them do, a spread of 0.27 eV. By axis, it is first reached at 1.74 eV along a, 1.50 eV along b and 1.50 eV along c.", "Up to 8 eV, the mean ε₂, smoothed by 0.1 eV, has peaks of 6.0 at 2.0 eV and 8.3 at 5.6 eV.", "Light of 589 nm lies above the direct gap, so the index there is the real part of a complex one, which we haven't tested and which can change fast with the wavelength. The mean index doesn't rise from 656 nm to 486, where it is 3.33 and 2.15, so it has no Abbe number.", "Sunlight (AM1.5G) offers 39.0 mA/cm² above the band gap of 1.22 eV, of which a film 500 nm thick on a mirror, with no reflection at its front, absorbs 30.3. With only the radiative loss of a perfect absorber with that gap, a film's efficiency would be 25.7%. That is as uncertain as the absorption near the edge.", "The shift exceeds the gap that it corrects, so the strength of the absorption near the edge is uncertain. Where that absorption is strong, the index is uncertain too, even at long wavelengths. In a magnet one shift for all transitions is crude, and those within an ion's own shell, which colour many such crystals, are missing. The 4f electrons of Ho are held in the core, so every transition from or to them is missing, and the real crystal can absorb light below these onsets.", "The remaining notes are on the crystal's structure and ground state.", "Without a U, the gap in r²SCAN of a compound with moments on an open d shell can be several times too narrow."]}, "run_times": {"this_property": ["Our DFT code, HSE06 single point with band energies (56 atoms, 4 k-points, bands at 6 k-points, spin-polarised): 42 min on 32 vCPUs (Intel Xeon).", "Our DFT code, r²SCAN single point with independent-particle optics (56 atoms, 45 k-points, 582 bands, k·p interpolation between the k-points, spin-polarised): 15 min on 16 vCPUs (Intel Xeon).", "Our DFT code, r²SCAN single point with independent-particle optics (56 atoms, 45 k-points, 1 k-point for the optics, 187 empty bands, spin-polarised): 12 min on 16 vCPUs (Intel Xeon).", "Together these used 29 vCPU-hours."]}}